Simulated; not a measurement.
{"formula": "PrLuSe3", "space_group": "Cmcm", "property": "relaxed structure and ground state", "method": {"name": "optB88-vdW", "program": "VASP 6.6.1", "in_general": "The crystal is relaxed with density functional theory in VASP, a plane-wave PAW code, using optB88-vdW, a nonlocal van der Waals functional, with spin. DFT starts from a learned potential's guess (PET-MAD or PET-OMat) where that lies near the starting structure, and from the starting structure too where the guess goes far. A few collinear magnetic orders are tried wherever a moment survives, and the relaxation keeps the starting symmetry unless such an order lowers it. All this is at 0 K, for perfectly ordered crystals, without zero-point energy, spin–orbit coupling or a Hubbard U. VASP gives the energies, forces and stresses, and our own optimiser moves the atoms and the cell, with the stress corrected for the finite cutoff.", "caveats": ["Holding 4f in the core can leave false steps in formation energy against La and Lu, which keep it in the valence. We haven't measured them in optB88-vdW. A frozen 4f shell overstates the lanthanides' contraction. In our r²SCAN tests against measured cells, insulators' volumes were typically 2% too large with Pr or Nd and 1 to 2% too small with Dy to Tm, against 0.5% too large with Y, La or Lu.", "Our PAW files hold the 4f electrons of Pr in the core, as those of a trivalent ion, so its 4f moments and levels are left out unless a method treats that shell by name."]}, "notes": ["Pr is calculated as trivalent, with its 4f electrons held in the core, so their moment and levels are left out.", "Holding 4f in the core can leave false steps in formation energy against La and Lu, which keep it in the valence. We haven't measured them in optB88-vdW. A frozen 4f shell overstates the lanthanides' contraction. In our r²SCAN tests against measured cells, insulators' volumes were typically 2% too large with Pr or Nd and 1 to 2% too small with Dy to Tm, against 0.5% too large with Y, La or Lu."], "structure": {"cell": {"a": 4.043, "b": 13.108, "c": 9.983}, "sites": [["Pr", "4c", 0, 0.2521, 0.25], ["Lu", "4a", 0, 0, 0], ["Se", "4c", 0, 0.9161, 0.25], ["Se", "8f", 0, 0.3567, 0.561]], "relaxed_in": "optB88-vdW", "starting_structure": "a measured one from the Crystallography Open Database", "before_relaxation": {"space_group": "Cmcm", "cell": {"a": 4.005, "b": 12.996, "c": 9.865}, "sites": [["Pr", "4c", 0, 0.2518, 0.25], ["Lu", "4a", 0, 0, 0], ["Se", "4c", 0, 0.9135, 0.25], ["Se", "8f", 0, 0.3562, 0.5623]]}}, "values": {"volume_Å3_per_atom": 26.45, "density_g_per_cm3": 6.94, "formation_energy_eV_per_atom": -1.947, "band_gap_eV": 0.47, "least_direct_gap_eV": 0.91, "magnetic_order_without_4f_moments": "none"}, "measured": ["Measured at 193 K: a = 4.005 Å, b = 12.996 Å and c = 9.865 Å (Jin et al., Inorganic Chemistry, 2007; COD 4338939). The relaxed volume is 3.0% larger. In the measured cell, the relaxed fractional coordinates put every atom within 0.04 Å of its measured place."], "notes_on_the_results": {"notes": ["Relaxed PrLuSe₃: space group Cmcm, 10 atoms in the primitive cell, 26.45 Å³ per atom, 6.94 g/cm³", "Neighbours: Pr has 8 Se (2 at 2.95, 4 at 3.11 and 2 at 3.39 Å). Lu has 6 Se (2 at 2.73 and 4 at 2.83 Å) [LuSe₆ octahedron, angles 86 to 94°]. Se1 has 2 Lu at 2.73 Å and 2 Pr at 2.95 Å. Se2 has 2 Lu at 2.83 Å (91° apart) and 3 Pr (2 at 3.11 and 1 at 3.39 Å).", "Formation energy: −1.947 eV per atom, from double hcp Pr (space group P6_3/mmc), hcp Lu (space group P6_3/mmc) and trigonal Se (space group P3_121).", "Magnetism: no moments survive from a start with parallel spins. Pr's 4f moment is left out, since its 4f electrons are held in the core.", "Band gap (optB88-vdW): 0.47 eV, indirect, from Γ to the zone-boundary point k = (0, 1, 0). The least direct gap is 0.91 eV, at a point near k = (0, 0.67, 0). Here k is in the reciprocal axes of the conventional cell."]}, "run_times": {"this_calculation": ["VASP, optB88-vdW single point, 2 runs (10 atoms): 57 s (24 k-points, spin-polarised, light settings) and 81 s (96 k-points) on 16 vCPUs (Intel Xeon).", "The learned potential PET-OMat, finite-difference Hessian to precondition DFT's relaxation (10 atoms): 6 s on 4 vCPUs (AMD EPYC).", "VASP, optB88-vdW relaxation (10 atoms, 48 k-points, 3 steps): 1.9 min on 16 vCPUs (Intel Xeon).", "VASP, optB88-vdW single point with band energies (10 atoms, 96 k-points, bands at 114 k-points): 2.6 min on 16 vCPUs (Intel Xeon).", "Together these used 1.8 vCPU-hours."]}}